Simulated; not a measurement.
{"material": "amorphous Si₅₅B₃₆Al₉ oxide", "family": "silicate glasses and oxynitrides", "design": {"base": "Si", "second": "B", "second_percent": 36, "third": "Al", "third_percent": 9, "fourth": null, "fourth_percent": 0, "nitrogen": 0}, "nominal_atomic_percent": {"Al": 3.24, "B": 12.97, "O": 63.96, "Si": 19.82}, "method": "The learned potential PET-MAD-S 1.6 cooled 6 melts of about 99 atoms (starting temperature 4200 to 4500 K) at 120 K/ps, with its pressure corrected to DFT's, to 45% of their starting temperature, and then to 300 K in a few ps. r²SCAN+rVV10 then relaxed each glass's atoms and volume at 0 K. Springs kept the hot anions from pairing. So fast a quench leaves more disorder than a real glass has, and the composition may really crystallise or unmix. VASP then calculated the cells in r²SCAN+rVV10 at one k-point, without spin. A cell counts as relaxed if no force is over 0.15 eV/Å. A learned potential proposes how the ions follow a strain or a field, and directions in which it slides are pinned. That can leave one cell's modulus a fifth too high. The moduli are Voigt's averages, an upper bound. Neighbours are counted within 1.32 times the cation's usual distance to its three nearest anions, and their means are over the cations. The mean bond length averages each kind of bond's median. The formation energy is from the elements' crystals and molecules, whose runs had their own cutoff and k-meshes, with no correction. The electrons' responses are plain r²SCAN's. The spectrum is of independent electrons on a finer mesh, with the empty bands raised by HSE06's shift. Tauc's line is fitted where α is 30,000 to 200,000 per cm, and no gap is given where it ends well below the cells' lowest transitions. The index is at 633 nm, from ε∞ in a finite field, with that spectrum's dispersion.", "check_against_measurements": {"summary": "Against measurements on dense films and bulk glasses of oxides and oxynitrides, this method's mean error, and its root-mean-square error in a change, were: density 1% low and 5% (45 cases); Young's modulus 18% low and 21% (29 cases); index 1% high and 3% (34 cases); dielectric constant κ 3% low and 37% (76 cases); Tauc gap 13% low and 23% (31 cases, and 1 with no value). Over amorphous materials of all sorts, they were 1% high and 2% for 50 bond lengths, and 1% high and 13% for 53 coordination numbers. No formation energy or thermal conductivity was compared.", "properties": {"density": {"bar": "met", "least_change_taken_as_resolved": "12%"}, "Young's modulus": {"bar": "missed, with an error in a change of 21% (23% among films), against a bar of 11% and 64% for predicting no change", "least_change_taken_as_resolved": "26%"}, "refractive index": {"bar": "missed, with an error in a change of 4.1% among films, against a bar of 3.5% and 19% for predicting no change", "least_change_taken_as_resolved": "7%"}, "dielectric constant κ": {"bar": "missed, with an error in a change of 37% (45% among films), against a bar of 15% and 90% for predicting no change", "least_change_taken_as_resolved": "57%"}, "Tauc gap": {"bar": "missed, with an error in a change of 23%, against a bar of 9% and 39% for predicting no change", "least_change_taken_as_resolved": "26%"}, "mean bond length": {"bar": "missed, with an error in a change of 2.7% among films, against a bar of 2% and 22% for predicting no change", "least_change_taken_as_resolved": "4%"}, "mean coordination number": {"bar": "missed, with an error in a change of 13% (15% among films), against a bar of 10% and 69% for predicting no change", "least_change_taken_as_resolved": "17%"}}}, "density_g_per_cm3": {"mean": 2.174, "standard_error": 0.015, "cells": 6}, "youngs_modulus_gpa": {"mean": 52.98, "standard_error": 3.597, "cells": 5}, "refractive_index": {"mean": 1.483, "standard_error": 0.002, "cells": 4}, "static_dielectric_constant": {"mean": 3.977, "standard_error": 0.048, "cells": 4}, "tauc_gap_ev": {"mean": 7.67, "standard_error": 0.102, "cells": 4}, "mean_coordination": {"mean": 3.64, "standard_error": 0.014, "cells": 6}, "mean_bond_length_angstrom": {"mean": 1.555, "standard_error": 0.003, "cells": 6}, "formation_energy_ev_per_atom": {"mean": -2.833, "standard_error": 0.006, "cells": 6}, "reuss_lower_bound_on_youngs_modulus_gpa": 44.425, "neighbours": {"Al": {"O": {"number": 4.0, "median_distance_angstrom": 1.741}}, "B": {"O": {"number": 3.0, "median_distance_angstrom": 1.368}}, "O": {"Al": {"number": 0.2, "median_distance_angstrom": 1.741}, "B": {"number": 0.608, "median_distance_angstrom": 1.368}, "Si": {"number": 1.242, "median_distance_angstrom": 1.616}}, "Si": {"O": {"number": 4.0, "median_distance_angstrom": 1.616}}}, "spectrum": {"note": "Near and below the gap it includes the defect states that so fast a quench leaves.", "photon_energy_ev": [6.7, 7.2, 7.7, 8.2, 8.7, 9.2, 9.7, 10.2, 10.7], "epsilon_2": [0.001, 0.007, 0.035, 0.104, 0.226, 0.474, 0.978, 1.411, 1.634]}, "notes_on_the_results": {"remarks": ["Cell 2 gave no elastic constants. They came out unstable, which this method's noise can cause.", "HSE06's highest filled and lowest empty levels at Γ, which may be a defect's, lie 6.74, 6.47, 6.81, 6.52 eV apart in the cells. It puts the six levels on each side of the gap 1.15 eV further apart, on average, than r²SCAN does.", "Tauc's line is fitted to the cells' mean r²SCAN spectrum of independent electrons, raised by that much, where α is 30,000 to 200,000 cm⁻¹. α first reaches 10,000 cm⁻¹ at 7.80 eV and 100,000 cm⁻¹ at 9.10 eV.", "The cells' own indices are 1.477, 1.483, 1.487, 1.486, and those cells' mean density is 2.188 g/cm³."]}, "run_times": ["melt and quench on the learned potential PET-MAD-S 1.6 (with VASP's single points, to correct its pressure), 6 runs (97 to 100 atoms): 3,544 to 7,635 s each on 4 vCPUs (AMD EPYC, Intel Xeon).", "r²SCAN+rVV10 relaxation in VASP, 6 runs (97 to 100 atoms): 315 to 943 s each on 16 vCPUs (AMD EPYC).", "r²SCAN response to a field in VASP, 4 runs (97 to 100 atoms): 749 to 1,608 s each on 16 vCPUs (AMD EPYC, Intel Xeon).", "r²SCAN response to a field in VASP (again, by damped steps, as the Born charges had missed their sum rule), 3 runs (100 atoms): 1,914 to 2,230 s each on 16 vCPUs (AMD EPYC).", "r²SCAN+rVV10 force constants in VASP, 4 runs (97 to 100 atoms): 461 to 818 s each on 16 vCPUs (AMD EPYC, Intel Xeon).", "r²SCAN+rVV10 elastic constants in VASP, 5 runs (97 to 100 atoms): 682 to 1,309 s each on 16 vCPUs (AMD EPYC, Intel Xeon).", "HSE06 levels in VASP, 4 runs (97 to 100 atoms): 123 to 192 s each on 16 vCPUs (AMD EPYC, Intel Xeon).", "r²SCAN optical spectrum in VASP, 4 runs (97 to 100 atoms): 514 to 651 s each on 16 vCPUs (AMD EPYC).", "r²SCAN+rVV10 elastic constants in VASP, with no result: 923 s on 16 vCPUs (AMD EPYC)."]}